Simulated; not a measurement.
{"formula": "FeCoAlB2", "space_group": "Amm2", "property": "orbital make-up of the electronic states", "method": {"name": "r²SCAN, with Löwdin's projections of the states", "program": "our DFT code", "known_error": "In our tests on 61 crystals, our DFT code and VASP agreed within 0.05 eV on a centre and 1 point on a share nine times in ten, but another choice of orbitals often changes a share by 10 to 60% of itself, and typically moves a centre by 0.1 eV, or by 0.3 for an early metal's d and 0.7 for a metal's p."}, "notes": ["Our DFT code projects the states on free atoms' orbitals, made orthogonal by Löwdin's method, and our own script averages over energy, so counts and shares are approximate.", "A shell's centre is the mean energy of the middle 80% of its filled states, over all its element's atoms, and its marks are the means around their 10% and 90% points. Its count includes its share of the bonds, so a formally empty shell has one too.", "Energies are from the Fermi level, and states are counted down to −12 eV, or −17 for Al 3p and B 2p. A shell may have gaps between its marks, so its centre is a mean and needn't be a level. Weight in a distant band can pull a mark far out, and the centre too.", "Densities of states are of both spins, and are converged to about 5%, except beside narrow peaks and in dips. Those at the Fermi level are averaged over about 0.1 eV, so beside a steep edge they take in its tail.", "The rest of the states lies in shells that aren't named, such as most elements' outer s, or in no orbital, as between the atoms. Most metals' empty p shells aren't projected on, so their neighbours' counts and shares take in part of that weight.", "The remaining notes are on the crystal's structure and ground state.", "r²SCAN puts the magnetic metals Cr, Fe and Co too low in energy beside many of their compounds, so one that has been made can seem unstable, most of all where that element is among its competing phases.", "r²SCAN can give a metal moments that are too large, or that the real one lacks, and can choose the wrong order."], "structure": {"cell": {"a": 2.784, "b": 2.943, "c": 10.926}, "sites": [["Fe", "2a", 0, 0, 0], ["Co", "2a", 0, 0, 0.2906], ["Al", "2b", 0.5, 0, 0.6461], ["B", "2b", 0.5, 0, 0.4404], ["B", "2b", 0.5, 0, 0.8532]], "relaxed_in": "r²SCAN", "starting_structure": "a calculated one from the Open Quantum Materials Database"}, "values": {"filled_shells": {"Fe 3d": {"electrons_per_atom": 6.9, "centre_eV": -2.7, "lower_mark_eV": -5.7, "upper_mark_eV": -0.8}, "Co 3d": {"electrons_per_atom": 7.9, "centre_eV": -2.73, "lower_mark_eV": -5.5, "upper_mark_eV": -0.9}, "Al 3p": {"electrons_per_atom": 2.2, "centre_eV": -5.04, "lower_mark_eV": -9.9, "upper_mark_eV": -1.8}, "B 2p": {"electrons_per_atom": 2.7, "centre_eV": -6.18, "lower_mark_eV": -10.8, "upper_mark_eV": -2.3}}, "states_at_the_fermi_level_per_eV_per_atom": 0.43, "mean_states_per_eV_per_atom_in_ranges_from_the_fermi_level": {"−1.5 to 0 eV": 0.55, "−0.3 to 0 eV": 0.46, "0 to 0.3 eV": 0.3, "0 to 1.5 eV": 0.34}, "shares_at_the_fermi_level_percent": {"Co 3d": 43, "Fe 3d": 38, "B 2p": 11, "Al 3p": 4, "the rest": 3}, "states_at_the_fermi_level_per_eV_per_atom_of_its_element": {"Fe 3d": 0.81, "Co 3d": 0.92, "Al 3p": 0.09, "B 2p": 0.12}}, "ground_state": {"method": "r²SCAN", "program": "our DFT code", "energy_above_hull_meV_per_atom": 53, "magnetic_order": "ferromagnetic"}, "notes_on_the_results": {"notes": ["Within 1.5 eV of the Fermi level the density of states, per eV and atom and averaged over about 0.1 eV, is highest (0.97) at the lower end of that range. Within 1.5 eV of the Fermi level it is lowest (0.24) at +1.15 eV."]}, "run_times": {"this_property": ["Our DFT code, r²SCAN single point with density of states (5 atoms, 1,872 k-points, 23×23×23 k-mesh for the density of states, spin-polarised): 59 s on 16 vCPUs (AMD EPYC)."]}}